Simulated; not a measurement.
{"formula": "La2C2S", "space_group": "C2/c", "property": "band gap", "method": {"name": "HSE06, without phonons or spin–orbit coupling", "program": "dft", "known_error": "In our tests HSE06 closed several narrow gaps, of up to 0.3 eV, and an optical one of 0.75 eV. A zero can also be false where the real crystal has a lower symmetry."}, "notes": ["The calculation keeps the crystal's symmetry, so it could miss a gap that needs orbitals or charges to order, or atoms to pair."], "structure": {"cell": {"a": 14.618, "b": 4.129, "c": 7.118, "beta": 104.35}, "sites": [["La", "8f", 0.1318, 0.2199, 0.1509], ["C", "8f", 0.2205, 0.3381, 0.5337], ["S", "4e", 0, 0.7209, 0.25]], "relaxed_in": "r²SCAN", "starting_structure": "a calculated one from the Alexandria database"}, "values": {"band_gap_eV": 0.0}, "ground_state": {"method": "r²SCAN", "program": "dft", "energy_above_hull_meV_per_atom": 35, "band_gap_eV": 0.0, "magnetic_order": "none"}, "notes_on_the_results": {"notes": ["The remaining notes are on the crystal's structure and ground state.", "The crystal lies 35 meV per atom above another structure of this formula, one from our own calculations in space group C2/m."]}, "run_times": {"this_property": ["HSE06 single point with band energies (10 atoms, 80 k-points, bands at 10 k-points): 3.7 min on 16 vCPUs (Intel Xeon)."]}}